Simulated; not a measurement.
{"formula": "Fe2CoAl", "space_group": "Immm", "property": "optical response and colour of a metal", "method": {"name": "r²SCAN", "program": "dft", "known_error": "In our tests on 21 metals, its reflectance near 633 nm missed the measured one by 4 percentage points in the median, but by 19 to 28 in copper, TiN and AuAl₂, and in an earlier test by 38 in VN."}, "notes": ["The spectrum is that of independent particles, without local fields or spin–orbit coupling. The free electrons' damping isn't calculated, but taken as 0.1 eV. The transitions between bands are smeared by 0.1 eV, and their lifetimes, which would smooth peaks and dips, are left out.", "A reflectance is a flat surface's at normal incidence, and the colour is that of its mirror reflection in daylight. They and ε are means over polarisations. The film is free-standing and has that mean ε, and the sunlight is AM1.5G. The sphere is far smaller than the wavelength, and a value for a range is a mean over photon energy.", "These are the figures of the magnetic order that is given, and can change much with that order. The plasma energy and colour can be far off if the moments are false.", "The lowest plasmon is taken as the first energy at which ε₁ rises through zero with an ε₂ under 2, or under 5 if that zero is sharp. The strongest peak of energy loss can lie far higher. Over 8 eV ε₁ often grazes zero, so the plasmon can be many eV wide, and another zero could have counted. Its energy hasn't been tested against measurement.", "The remaining notes are on the crystal's structure and ground state.", "r²SCAN puts the magnetic metals Cr, Fe and Co too low in energy beside many of their compounds, so one that has been made can seem unstable, most of all where that element is among its competing phases.", "r²SCAN can give a metal moments that are too large, or that the real one lacks, and can choose the wrong order."], "structure": {"cell": {"a": 2.912, "b": 3.996, "c": 8.152}, "sites": [["Fe", "4i", 0, 0, 0.2376], ["Co", "2b", 0, 0.5, 0.5], ["Al", "2d", 0.5, 0, 0.5]], "relaxed_in": "r²SCAN", "starting_structure": "a calculated one from the Alexandria database"}, "values": {"unscreened_plasma_energy_of_free_electrons_eV": 6.01, "least_unscreened_plasma_energy_over_polarisations_eV": 5.62, "polarisation_of_plasmon_and_onset": "along b", "lowest_plasmon_eV": 17.75, "interband_onset_eV": null, "reflectance_percent": {"450 nm": 50, "550 nm": 49, "633 nm": 51, "650 nm": 51}, "permittivity_at_633_nm": {"ε1": -0.47, "ε2": 16}, "interband_ε2": {"0.5 eV": 37, "0.75 eV": 26, "1 eV": 22, "1.25 eV": 17, "1.5 eV": 15, "2 eV": 16, "3 eV": 13, "5 eV": 7.0}, "plasmonic_quality_−ε1/ε2_at_633_nm": 0.03, "colour_CIELAB": {"L*": 76, "a*": 0, "b*": 0, "C*": 0}, "sunlight_absorbed_by_an_opaque_piece_percent": 39, "daylight_through_a_10_nm_film_percent": 28, "width_of_hyperbolic_range_eV": 0.0, "absorption_of_a_small_sphere_in_water_um2_per_um3": {"400 to 700 nm": 17, "700 to 1350 nm": 6.8}, "mean_interband_ε2_from_800_to_2500_nm": 22}, "ground_state": {"method": "r²SCAN", "program": "dft", "energy_above_hull_meV_per_atom": 51, "magnetic_order": "ferromagnetic"}, "notes_on_the_results": {"notes": ["The free electrons' plasma energy is 6.01 eV (6.1 along a, 6.3 along b and 5.6 along c). The plasmon is given for light polarised along b, where the crystal conducts best. That polarisation's ε₁ first rises through zero at 2.19 eV, but with an ε₂ of 14 that is too damped to count as a plasmon. The lowest zero that is sharp, or has little loss, is the plasmon at 17.75 eV.", "Up to 8 eV, the mean ε₂ of the transitions between bands has a local peak of 7.4 at 6.6 eV. For light polarised along b, the ε₂ of the transitions between bands is already over 1 at 0.3 eV, the lowest energy that is looked at, so no onset is given. A clear window, in which it stays under 1 just above the plasmon, is looked for only where the plasmon lies under 5 eV.", "At 633 nm, by axis, ε is −2.2 + 16i along a, −1.5 + 13i along b and 2.3 + 19i along c. Depending on the polarisation, it reflects 53% along a, 49% along b and 51% along c, a contrast of 4 points.", "The absorption of a small sphere of it in water has no strong, clear peak between 0.5 and 5 eV, but rises to 70 μm² per μm³ by 5 eV. The sphere's plasmon needs ε₁ near −3.5 and a small ε₂.", "From 7.25 eV to 8 eV, the highest that is looked at, ε₁ is negative for one polarisation and positive for another, and that is the widest of several such stretches. But to count as hyperbolic it has to be larger in size than ε₂ in both, and no such range is 0.05 eV wide. Within that stretch it comes nearest at 7.84 eV, where ε is 0.85 + 5.9i along a, −0.71 + 5.7i along b and −1.1 + 5.9i along c."]}, "run_times": {"this_property": ["r²SCAN single point with independent-particle optics (4 atoms, 4,320 k-points, 32 empty bands, spin-polarised): 3.4 min on 16 vCPUs (AMD EPYC)."]}}